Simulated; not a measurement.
{"formula": "K3Co2Cl8", "space_group": "P-1", "property": "band gap", "method": {"name": "HSE06, without phonons or spin–orbit coupling", "program": "dft", "known_error": "In our tests on 44 magnetic insulators of 3d metals, HSE06 missed the measured gap, mostly an edge of absorption, by 0.7 eV on average, and was usually too wide."}, "notes": ["Whether the gap is direct is judged in the zone of the magnetic cell, which is twice as large as the crystal's primitive cell and folds its bands.", "HSE06 can hold up moments and open a false gap in a compound that is really a metal, as many with one d electron or a mixed valence are.", "The remaining notes are on the crystal's structure and ground state.", "r²SCAN+U+rVV10 can choose the wrong magnetic order, or give one to a crystal that really has none.", "With a U, an order of the d orbitals can distort a crystal far more than it really does."], "caution": "The crystal's structure or ground state is in some doubt; see the notes after the results.", "structure": {"cell": {"a": 6.912, "b": 6.97, "c": 9.37, "alpha": 68.5, "beta": 68.47, "gamma": 60.72}, "sites": [["K", "1a", 0, 0, 0], ["K", "2i", 0.2043, 0.2034, 0.3951], ["Co", "2i", 0.4075, 0.4087, 0.7783], ["Cl", "2i", 0.2189, 0.6884, 0.3075], ["Cl", "2i", 0.2187, 0.7758, 0.6861], ["Cl", "2i", 0.3132, 0.3319, 0.0385], ["Cl", "2i", 0.3208, 0.2102, 0.6914]], "relaxed_in": "r²SCAN+U+rVV10 (U = 2.3 eV on Co)", "starting_structure": "a calculated one from the Alexandria database"}, "values": {"band_gap_eV": 0.13, "gap_type": "direct", "least_direct_gap_eV": 0.13, "sizes_of_the_largest_moments_within_atomic_spheres_μB": {"Co": 2.77, "Cl": 0.11}}, "ground_state": {"method": "r²SCAN+U+rVV10", "program": "dft", "energy_above_hull_meV_per_atom": 61, "band_gap_eV": 0.0, "magnetic_order": "antiferromagnetic", "kind_of_order_is_decided_in_this_method": false}, "notes_on_the_results": {"notes": ["The remaining notes are on the crystal's structure and ground state.", "The crystal's relaxation began in space group R-3m with 13 atoms in the primitive cell, and didn't keep that symmetry.", "The magnetic order is undecided, since the lowest states are too close to rank with confidence.", "The ground state's Fermi level lies about 0.1 eV below a gap of about 2.5 eV, with 2 holes between them for every 26 atoms.", "The crystal comes out as a metal with its U, which suits insulators: a U favours moments, and an order of charges or orbitals that would open a gap can be missed."]}, "run_times": {"this_property": ["HSE06 single point with band energies, 3 runs (26 atoms, 12 k-points, spin-polarised): from 53 s (bands at 9 k-points) to 96 s (bands at 7 k-points) on 32 vCPUs, summing to 3.7 min.", "PBEsol+U single point, 2 runs (26 atoms, 8 k-points, spin-polarised): 22 to 38 s each on 4 vCPUs (Intel Xeon).", "PBEsol+U search for the lowest filling of the orbitals (26 atoms, 8 k-points, spin-polarised, light settings): 5.9 min on 4 vCPUs (Intel Xeon).", "Together these used 2.4 vCPU-hours."]}}